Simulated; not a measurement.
{"formula": "Ti15TaO32", "space_group": "P-4m2", "property": "plasma frequency and Fermi velocity", "method": {"name": "r²SCAN+U (U = 1.4 eV on Ti)", "program": "The DFT code and BoltzTraP2 26.3.1", "known_error": "In our tests on 28 metals, its plasma frequencies missed the measured ones by 13% in the median and were mostly too high, most of all in the magnets Fe and FeSn, at 1.7 and 2.6 times the measured."}, "notes": ["BoltzTraP2 interpolated the bands from 112 irreducible k-points. The sums over the Fermi surface are at 300 K, without spin–orbit coupling. The plasma frequency is Drude's, unscreened. All electrons are taken to have one mean free path λ, which isn't calculated. Correlations that make electrons heavier are left out."], "caution": "The crystal's structure or ground state is in some doubt; see the notes after the results.", "values": {"plasma_frequency_eV": 1.45, "rms_fermi_velocity_1e5_m_per_s": 3.04, "resistivity_times_mean_free_path_1e-16_ohm_m2": 74.3, "lowest_plasma_frequency_eV": 0.46, "highest_plasma_frequency_eV": 1.75, "resistivity_times_mean_free_path_along_best_axis_1e-16_ohm_m2": 52.3, "resistivity_times_mean_free_path_along_worst_axis_1e-16_ohm_m2": 462}, "structure": {"cell": {"a": 7.603, "c": 9.606}, "sites": [["Ti", "1a", 0, 0, 0], ["Ti", "2g", 0, 0.5, 0.0018], ["Ti", "4i", 0.2478, 0.2478, 0.5], ["Ti", "4j", 0.2492, 0, 0.7506], ["Ti", "4k", 0.2456, 0.5, 0.7428], ["Ta", "1b", 0.5, 0.5, 0], ["O", "2e", 0, 0, 0.207], ["O", "2f", 0.5, 0.5, 0.2091], ["O", "2g", 0, 0.5, 0.2064], ["O", "2g", 0, 0.5, 0.7915], ["O", "4j", 0.2496, 0, 0.5424], ["O", "4j", 0.2504, 0, 0.9575], ["O", "4k", 0.2491, 0.5, 0.9565], ["O", "4k", 0.2489, 0.5, 0.5418], ["O", "8l", 0.2497, 0.2497, 0.7068]], "relaxed_in": "r²SCAN+U (U = 1.4 eV on Ti)", "starting_structure": "a guess, made by putting other elements into another crystal's structure, and relaxing or resizing it with learned potentials"}, "ground_state": {"method": "r²SCAN+U", "program": "dft", "energy_above_hull_meV_per_atom": 1, "magnetic_order": "none"}, "notes_on_the_results": {"notes": ["The plasma frequency is 1.75 eV in the ab plane and 0.46 along c, with a root mean square of 1.45.", "The resistivity times λ is 52.3 × 10⁻¹⁶ Ω m² in the ab plane and 462 along c, with a harmonic mean of 74.3.", "The remaining notes are on the crystal's structure and ground state.", "The ground state's Fermi level lies about 0.4 eV above a gap of about 2.8 eV, with 1 electron between them for every 48 atoms. A functional without exact exchange, or a high symmetry, can spread out a carrier that the real crystal traps.", "The crystal comes out as a metal with its U, which suits insulators: a U favours moments, and an order of charges or orbitals that would open a gap can be missed."]}, "run_times": {"this_property": ["r²SCAN+U single point with band energies, 5 runs (48 atoms, 245 k-points): from 48 s (bands at 24 k-points) to 4.3 min (bands at 320 k-points) on 16 vCPUs (AMD EPYC), summing to 11 min.", "BoltzTraP2, band interpolation and Boltzmann transport, 3 runs (48 atoms, 8 bands): from 2 s (24 irreducible k-points) to 2 s (112 irreducible k-points) on 4 vCPUs (Intel Xeon), summing to 6 s.", "Together these used 2.9 vCPU-hours."]}}